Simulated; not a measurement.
{"material": "amorphous Co₇₈Nb₁₅B₇", "nominal_atomic_percent": {"B": 7.0, "Co": 78.0, "Nb": 15.0}, "how_its_cells_were_made": "The learned potential PET-OMat-S 1.0 cooled 4 melts of about 100 atoms (starting temperature 3100 to 3500 K) at 85 to 97 K/ps, with its pressure corrected to DFT's, to 45% of their starting temperature, and then to 300 K in a few ps. VASP, in r²SCAN at one k-point, with collinear spin from a ferromagnetic start, then relaxed each glass's atoms and volume at 0 K. So fast a quench leaves more disorder than a real glass has, and the composition may really crystallise or unmix.", "cell": "Number 1 of 4. One cell's values scatter about the glass's.", "atoms_in_the_cell": {"B": 7, "Co": 78, "Nb": 15}, "structure": {"method": "A learned potential's quench, relaxed in r²SCAN by VASP.", "cubic_cell_side_angstrom": 10.493, "positions_angstrom": {"B": [[9.38, 9.94, 5.47], [6.8, 6.56, 7.84], [2.99, 3.21, 3.2], [6.61, 6.83, 4.79], [10.46, 9.48, 8.37], [5.09, 4.29, 8.81], [8.71, 1.03, 10.0]], "Co": [[5.31, 5.17, 2.27], [3.62, 8.38, 5.69], [10.37, 6.01, 1.85], [4.09, 5.03, 0.23], [7.79, 5.26, 1.84], [5.53, 9.01, 4.47], [10.47, 3.85, 1.43], [6.73, 9.6, 6.69], [8.67, 9.39, 9.42], [4.92, 9.81, 2.06], [0.33, 0.92, 3.81], [4.49, 7.35, 1.46], [6.47, 1.15, 1.4], [0.27, 9.54, 0.07], [3.1, 7.11, 10.14], [1.01, 3.2, 3.4], [1.35, 7.66, 0.96], [8.3, 1.35, 3.06], [4.7, 9.38, 7.64], [1.19, 8.46, 6.86], [9.42, 1.8, 5.27], [6.25, 3.52, 0.06], [2.81, 5.2, 8.67], [7.85, 8.4, 4.99], [6.62, 3.2, 2.57], [4.68, 3.31, 4.31], [5.71, 7.43, 6.42], [0.27, 5.63, 4.22], [4.57, 6.43, 4.23], [2.85, 10.38, 6.58], [2.89, 9.51, 0.86], [3.1, 7.57, 7.84], [7.02, 2.62, 4.95], [10.35, 2.47, 7.4], [7.49, 0.26, 4.87], [2.23, 3.22, 1.15], [6.82, 5.01, 4.09], [3.59, 3.0, 9.6], [4.95, 6.28, 8.53], [8.24, 3.52, 6.65], [8.52, 10.4, 1.11], [4.15, 1.02, 8.56], [0.37, 0.21, 6.7], [0.93, 6.07, 6.71], [4.46, 2.98, 1.73], [10.46, 0.89, 9.11], [6.11, 2.65, 8.1], [1.45, 9.61, 4.71], [9.41, 9.51, 3.42], [4.3, 0.99, 0.49], [8.33, 2.65, 0.98], [2.04, 1.16, 10.45], [8.45, 2.74, 9.03], [2.02, 6.99, 4.88], [7.15, 9.63, 2.83], [0.01, 3.95, 5.64], [9.89, 4.76, 7.99], [6.62, 8.83, 0.65], [8.69, 6.68, 3.57], [1.68, 3.93, 7.27], [8.54, 6.88, 8.84], [3.9, 3.31, 7.05], [10.18, 7.89, 5.23], [7.18, 4.77, 8.52], [0.51, 7.75, 3.15], [1.47, 5.28, 0.08], [4.64, 8.9, 9.89], [6.52, 7.31, 2.74], [3.54, 5.83, 6.44], [3.73, 0.13, 4.38], [5.63, 1.14, 3.54], [2.69, 1.17, 2.56], [1.01, 9.79, 2.22], [2.49, 4.53, 4.91], [2.02, 1.74, 7.99], [6.68, 8.39, 8.64], [9.09, 8.7, 7.17], [0.77, 3.22, 9.57]], "Nb": [[2.22, 9.7, 8.93], [8.53, 6.14, 6.26], [2.15, 2.0, 5.35], [0.01, 1.46, 1.36], [5.23, 1.22, 6.22], [2.52, 5.52, 2.45], [0.42, 7.21, 9.04], [8.99, 3.77, 3.57], [9.05, 4.93, 10.26], [3.09, 8.45, 3.14], [8.35, 0.82, 7.36], [6.41, 6.35, 10.46], [6.48, 0.48, 9.44], [5.81, 4.78, 6.36], [8.91, 7.84, 1.09]]}}, "density": {"method": "The volume that VASP's r²SCAN gave after the learned potential's quench.", "known_error": "Against 31 measured amorphous metals it was 3% high on average, and its root-mean-square error in a change was 9%.", "g_per_cm3": 8.72}}